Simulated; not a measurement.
{"formula": "La5InAl5", "space_group": "P-6m2", "property": "electron–phonon coupling and superconductivity", "method": {"name": "Harmonic phonons and their coupling to the electrons by linear response in r²SCAN, without spin–orbit coupling, and then the isotropic Eliashberg equations, with an assumed μ* of 0.13, the conventional value (arXiv:cond-mat/9604124), which we take at the phonons' root mean square energy", "program": "dft", "known_error": "In our tests on 39 superconductors it gave 0.3 to 5.5 times the measured transition temperature, and typically 1.3 times, on 20 its λ was typically 1.5 times the value inferred from experiment, and a few metals that hardly superconduct, or don't, got transitions of up to 12 K."}, "notes": ["The mesh of phonons stands for a supercell 11 Å wide. The electrons' smearing of 0.4 eV, with which the phonons were calculated, can hide a weak charge-density wave. For the sums over the Fermi surface, the phonons and their coupling were interpolated onto a much denser mesh.", "Our own script gets the gap at 0 K, which is Δ and not 2Δ, from the isotropic transition by Mitrović's fit, the coherence length from that gap, and the penetration depth from λ and the plasma energy, as means over directions for a crystal without defects."], "caution": "Some of these results are doubtful; see the notes after them.", "values": {"electron_phonon_coupling_lambda": 0.49, "lambda_by_the_element_that_moves": {"La": 0.32, "In": 0.05, "Al": 0.12}, "three_lowest_branches_share_of_lambda_percent": 22, "most_strongly_coupled_share_of_the_zone_that_gives_half_of_lambda_percent": 44, "superconducting_temperature_K": 0.74, "superconducting_temperature_at_other_mu_star_K": {"0.10": 1.3, "0.16": 0.38}, "superconducting_temperature_anisotropic_K": 0.71, "superconducting_temperature_by_mcmillans_formula_K": 0.87, "superconducting_temperature_by_allen_and_dynes_formula_K": 0.89, "superconducting_gap_meV": 0.11, "london_penetration_depth_nm": 110, "coherence_length_nm": 340, "sommerfeld_coefficient_with_phonon_enhancement_mJ_per_K2_per_mol_of_formula_units": 23, "states_of_both_spins_at_fermi_level_per_eV_per_atom": 0.6, "plasma_energy_eV": 2.1, "root_mean_square_fermi_speed_1e6_m_per_s": 0.28, "coupling_weighted_logarithmic_mean_phonon_energy_meV": 11, "coupling_weighted_root_mean_square_phonon_energy_meV": 16, "lambda_times_mean_square_phonon_energy_meV2": 130, "phonon_energy_below_which_half_of_lambda_lies_meV": 10, "highest_phonon_energy_meV": 44}, "structure": {"cell": {"a": 5.662, "c": 10.54}, "sites": [["La", "1a", 0, 0, 0], ["La", "2h", "1/3", "2/3", 0.3217], ["La", "2i", "2/3", "1/3", 0.2054], ["In", "1c", "1/3", "2/3", 0], ["Al", "2g", 0, 0, 0.2956], ["Al", "3k", 0.8277, 0.1723, 0.5]], "relaxed_in": "r²SCAN", "starting_structure": "a guess, made by putting other elements into another crystal's structure, and relaxing or resizing it with learned potentials"}, "ground_state": {"method": "r²SCAN", "program": "dft", "energy_above_hull_meV_per_atom": 0, "magnetic_order": "none"}, "notes_on_the_results": {"notes": ["The density of states is averaged over much less than 0.1 eV, and a mean over that range differs from it.", "The anisotropic transition temperature is from equations that let the gap vary over the Fermi surface, and follow the density of states away from the Fermi level. At a quarter of that temperature, the middle 90% of the states at the Fermi level have gaps of 0.094 to 0.119 meV, a spread of 23% of their mean. With a transition under 1 K, that spread is unsure, and isn't among the values.", "With an eighth of the points on the mesh for the Fermi surface, λ comes out within 1%, and the transition within 0.1 K. The full mesh's density of states is within 3% of the converged one. The phonons' own mesh wasn't refined."]}, "run_times": {"this_property": ["r²SCAN single point, 2 runs (11 atoms): 16 s (48 k-points) and 29 s (405 k-points) on 4 vCPUs (Intel Xeon).", "r²SCAN relaxation (11 atoms, 196 k-points, 2 steps): 9 s on 16 vCPUs (Intel Xeon).", "r²SCAN DFPT electron–phonon coupling with its ground state, Boltzmann resistivity and Eliashberg equations (11 atoms, 6×6×6 k-mesh, 2×2×2 q-mesh, 16×16×16 fine k- and q-mesh): 17 min on 60 vCPUs (Intel Xeon).", "Together these used 17 vCPU-hours."]}}